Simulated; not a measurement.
{"formula": "Sc3Ag2", "space_group": "I4/mmm", "property": "relaxed structure and formation energy", "method": {"name": "r²SCAN", "program": "dft", "known_error": "On alloys and other crystals with few anions or none in our tests, it missed measured formation enthalpies by 0.05 eV per atom and volumes by 1.5% on average. Its competing phases and elements may have used any of our builds. Put on one zero, their energies agreed within 0.13 meV per atom in nine of ten, but about one magnetic run in fifty ended in another state."}, "notes": ["A learned potential took the relaxation's first steps, and DFT finished it. No distortion of lower symmetry was looked for, except any that an order of spins or orbitals brings, so the crystal may be unstable against one.", "The hull is built from a list of measured and predicted phases of these elements, in the same method. Most of those were relaxed by a learned potential and then loosely by DFT, which in a few left the potential's cell as it was.", "In our tests the cohesive energies of 22 transition metals missed by 0.4 eV per atom on average, and a compound carries its elements' errors in proportion.", "The states at the Fermi level are averaged over about 0.1 eV.", "A label such as Sc1 counts that element's sites, in the structure's order.", "The formation energy is relative to hcp Sc (ferromagnetic in r²SCAN, unlike the real metal; the moments lower that metal by about 40 meV per Sc atom) and fcc Ag.", "r²SCAN can give a metal moments that are too large, or that the real one lacks, and can choose the wrong order."], "structure": {"cell": {"a": 3.388, "c": 18.264}, "sites": [["Sc", "2a", 0, 0, 0], ["Sc", "4e", 0, 0, 0.1898], ["Ag", "4e", 0, 0, 0.4032]], "relaxed_in": "r²SCAN", "before_relaxation": {"source": "a calculated one from the Alexandria database", "space_group": "I4/mmm", "cell": {"a": 3.387, "c": 18.529}, "sites": [["Sc", "2a", 0, 0, 0], ["Sc", "4e", 0, 0, 0.1898], ["Ag", "4e", 0, 0, 0.4051]]}}, "values": {"formation_energy_eV_per_atom": -0.205, "energy_above_hull_meV_per_atom": 19, "cohesive_energy_eV_per_atom": 3.77, "band_gap_eV": 0.0, "states_at_fermi_level_per_eV_per_atom": 0.72, "unenhanced_sommerfeld_coefficient_mJ_per_K2_per_mol_of_atoms": 1.69, "density_g_per_cm3": 5.55, "volume_Å3_per_atom": 20.96, "magnetic_order": "antiferromagnetic", "kind_of_order_is_decided_in_this_method": true, "net_moment_μB_per_formula_unit": 0.0, "dimensions_of_bonding": 3, "is_polar": false, "nearest_neighbours_Å": {"Sc–Ag": 2.94}, "neighbours": {"Sc1": "8 Ag at 2.98 Å and 6 Sc (4 at 3.39 and 2 at 3.47 Å)", "Sc2": "4 Ag at 2.94 Å and 9 Sc (4 at 3.25, 4 at 3.39 and 1 at 3.47 Å)", "Ag": "8 Sc (4 at 2.94 and 4 at 2.98 Å) and 4 Ag at 3.39 Å"}, "lowest_mixture_of_other_formulas": [{"formula": "Sc2Ag", "space_group": "Fd-3m", "share_of_atoms": 0.6, "formation_energy_eV_per_atom": -0.195, "structure_is_from": "Alexandria"}, {"formula": "ScAg", "space_group": "Pm-3m", "share_of_atoms": 0.4, "formation_energy_eV_per_atom": -0.266, "structure_is_from": "the Materials Project"}], "energy_above_that_mixture_meV_per_atom": 19}, "notes_on_the_results": {"notes": ["Another structure of this formula, one from Alexandria in space group P4/mmm, lies 9 meV per atom above the crystal."]}, "run_times": {"relaxation_and_ground_state": ["The learned potential PET-MAD, first guess at the structure, which DFT may not use (5 atoms): 10 s on 4 vCPUs (AMD EPYC).", "r²SCAN single point, 8 runs: from 6 s (5 atoms, 288 k-points, light settings) to 24 s (5 atoms, 1,125 k-points, spin-polarised) on 4 vCPUs (AMD EPYC), summing to 1.8 min.", "r²SCAN single point, 4 runs (spin-polarised): from 14 s (10 atoms, 196 k-points, light settings) to 30 s (20 atoms, 128 k-points, light settings) on 16 vCPUs (AMD EPYC), summing to 80 s.", "r²SCAN relaxation (5 atoms, 400 k-points, spin-polarised, 6 steps): 26 s on 4 vCPUs (AMD EPYC).", "r²SCAN relaxation (10 atoms, 512 k-points, spin-polarised, 5 steps): 35 s on 16 vCPUs (AMD EPYC).", "r²SCAN single point, 4 runs (spin-polarised, light settings): from 40 s (5 atoms, 288 k-points) to 53 s (10 atoms, 144 k-points) on 4 vCPUs (AMD EPYC), summing to 3.0 min.", "r²SCAN single point with band energies (10 atoms, 512 k-points, bands at 130 k-points, spin-polarised): 33 s on 16 vCPUs (AMD EPYC).", "Together these used 61 vCPU-minutes."]}}